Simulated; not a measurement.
{"formula": "Al2O3", "space_group": "Pbcn", "property": "point defect", "of": {"defect": "Mn on Al's site"}, "method": {"name": "r²SCAN supercell at one k-point, searched from several starting structures in PBEsol, relaxed in VASP, given its energies by single points in our DFT code, corrected for its size, and set against HSE06's band edges", "program": "VASP 6.6.1 for the supercells' structures, with our DFT code for their energies, our DFT code for the band edges and the permittivity, and pydefect 0.10.1 for the correction", "known_error": "Twenty-nine levels of Ti to Cu, nearly all in tetrahedral semiconductors, were 0.2 eV from measured ones on average, but both in gaps of over 3.5 eV were 0.8 too high; formation energies were 0.5 eV off for Schottky and Frenkel pairs, nearly all in halides, and a like calculation of neutral oxygen vacancies was 0.8 eV off. All those tests but the oxygen vacancies' had VASP's energies for the supercells, and not our DFT code's. The cells weren't relaxed again in our DFT code, which would usually change the energies only slightly. A capture's relaxation and emission peak are more sensitive to that."}, "notes": ["Charges from +4 to −2 were calculated, in a supercell of 80 atoms whose images lie 9.6 Å apart. There, at one mean-value k-point, away from Γ, VASP relaxed 40 defect structures with PBEsol, and then, with r²SCAN, the best at each charge that the defect held. A relaxation stops, often at its first step in the second functional, once it is predicted to gain under 4 meV more in the first or 8 meV in the second, and that gain is counted. One that runs out of steps may have up to 50 meV left. The size correction (after Kumagai and Oba) uses a static permittivity of 9.9 to 13.8 by axis.", "The remaining notes are on the crystal's structure and ground state.", "The gap in r²SCAN is typically 20 to 30% too narrow, by our tests."], "caution": "Some of these results are doubtful; see the notes after them.", "structure": {"cell": {"a": 7.018, "b": 4.798, "c": 4.939}, "sites": [["Al", "8d", 0.1093, 0.2479, 0.031], ["O", "4c", 0, 0.9501, 0.25], ["O", "8d", 0.1541, 0.393, 0.3981]], "relaxed_in": "r²SCAN", "starting_structure": "a calculated one from the Materials Project"}, "values": {"host_band_gap_eV": 7.49, "stable_charges": [1, 0, -1], "further_charges_may_be_stable": true, "transition_levels": [{"charges": "+1/0", "above_valence_band_eV": 3.06, "below_conduction_band_eV": 4.43}, {"charges": "0/-1", "above_valence_band_eV": 4.19, "below_conduction_band_eV": 3.3}], "formation_energy_with_fermi_level_at_valence_band_top_eV": {"+4": -1.28, "+2": -1.68, "+1": -2.23, "0": 0.83, "-1": 5.02, "-2": 13.47}, "formation_energy_with_fermi_level_in_mid_gap_eV": 0.83, "growth_for_these_energies": {"favours_the_defect": "most", "chemical_potentials_from_elements_at_0_K_eV": {"Mn": -3.55, "Al": -6.16}, "in_equilibrium_with": ["solid MnAl₃O₆ (structure by analogy)"]}, "unpaired_electrons": {"+1": 3, "0": 4, "-1": 5}, "capture_of_a_carrier": {"charge_before": -1, "captures": "hole", "zero_phonon_line_eV": 4.19, "relaxation_energy_eV": 1.42, "mean_phonon_energy_meV": 71, "huang_rhys_factor": 20.1, "classical_barrier_to_nonradiative_capture_eV": 1.34, "emission_peak_if_radiative_eV": 2.77, "emission_width_at_300_K_eV": 0.8}}, "ground_state": {"method": "r²SCAN", "program": "our DFT code", "energy_above_hull_meV_per_atom": 101, "magnetic_order": "none"}, "notes_on_the_results": {"notes": ["Aligned by the mean electrostatic potential, HSE06's valence-band top lies 0.89 eV below r²SCAN's, and its conduction-band bottom 0.02 eV above r²SCAN's, whose gap is 6.57 eV with the supercell's settings. Unless it is said below, a deep level stays put while those edges move, so its depth changes by that edge's shift.", "The formation energies and levels are from single points in our DFT code with r²SCAN, at the same k-point, on the structures that VASP relaxed: the perfect cell's and the defect's at charges of +4, +2, +1, 0, −1 and −2. The elements' energies are our DFT code's too, as the chemical potentials are. The structures, the spins, the orbitals that decide which states count and the relaxation that follows a capture are VASP's. So are r²SCAN's own gap and band edges above, and the energy by which the perfect crystal traps a carrier, which therefore compares only roughly with the energies here. Any other structure's energy is VASP's, plus the two codes' difference at the nearest of those charges.", "At a charge of +1, with three unpaired electrons and 96% of the atoms' spin on one Mn, it has 6 O at 1.84 to 1.96 Å, where Al had 6 O at 1.85 to 2.01 Å. At a charge of 0, with four unpaired electrons and 94% of the atoms' spin on one Mn, it has 6 O at 1.91 to 2.17 Å, where Al had 6 O at 1.85 to 2.01 Å. At a charge of −1, with five unpaired electrons and 94% of the atoms' spin on one Mn, it has 6 O at 2.02 to 2.28 Å, where Al had 6 O at 1.85 to 2.01 Å.", "At a charge of −1 the defect can capture a hole from the valence-band top, which frees 4.19 eV. The atoms then move, by 1.7 amu^½ Å in mass-weighted distance, and give 1.42 eV to phonons, so the emission peaks at 2.77 eV. Of that relaxation, 0.50 eV is the correction for the cell's size, mostly for the ions' polarisation beyond it. The motion and its forces are only those within the cell. By the forces that set off that motion, the phonons' mean energy is 71 meV, and so the Huang–Rhys factor is 20. That makes the band 0.75 eV wide at half its height in the cold, and 0.80 eV at 300 K. The two states' parabolas cross 1.3 eV up, which is the classical barrier to capture without light. Any error in HSE06's gap passes into these energies. Stiff modes rule the phonons' mean energy, so the Huang–Rhys factor is a lower bound. This isn't the light of a transition within Mn's own d or f shells, which wasn't calculated. The hole is taken from its band's edge, though by this method it first traps itself in this crystal, by 1.03 eV, which would lower the zero-phonon line by as much. In our tests in GaN, this method's emission peaks were 0.15 to 0.9 eV too low.", "At a charge of −2 at least one starting structure didn't settle, or rearranged the whole cell, and is left out. Where Mn has a partly filled d or f shell, its levels are less sure, since r²SCAN misplaces such a shell. At a charge of +4 a state with four unpaired electrons lay lowest in PBEsol, but had some of its charge in a band. So the one that was kept, with no unpaired electrons, may be an excited state, and that charge more stable than it seems.", "O₂ is taken as no richer than at 1000 K and 1 bar, and all else is at 0 K. With the Fermi level less than 2.23 eV above the valence-band top, or less than 2.47 eV below the conduction-band bottom, its energy is below zero, so it would form until it had pushed the Fermi level back.", "At a charge of +2, where it isn't stable, the last carriers may be the band's own, which only so small a cell holds near the defect. The size correction reaches 2.6 eV, so the energy at a charge of +4 is less sure. Only the nearest neighbours are listed, so longer bonds may be left out. HSE06 often makes so wide a gap too narrow, by a few tenths of an eV or, in the widest, by over 2 eV, so levels may lie further from one edge or both than is given, and one just inside the true gap may be missed. The edges' error also passes into the formation energies of charged states, and of those with a shallow or localised carrier.", "The remaining notes are on the crystal's structure and ground state.", "The crystal lies 101 meV per atom above another structure of this formula, a measured one (COD 2300448) in space group R-3c."]}, "run_times": {"this_property": ["Our DFT code, r²SCAN single point, 8 runs: from 9 s (20 atoms, 72 k-points) to 39 s (80 atoms, 1 k-point, spin-polarised, charged cell) on 4 vCPUs (Intel Xeon), summing to 3.7 min.", "Our DFT code, HSE06 single point (20 atoms, 32 k-points): 9 s on 16 vCPUs (AMD EPYC).", "Our DFT code, r²SCAN single point with band energies (20 atoms, 96 k-points, bands at 4 k-points): 6 s on 16 vCPUs (AMD EPYC).", "Our DFT code, r²SCAN DFPT Γ-point phonons, permittivity and Born charges with their ground state (20 atoms, 72 k-points, further k-points of its own for the field's response): 20 s on 16 vCPUs (AMD EPYC).", "pydefect, finite-size charge corrections, 40 runs: 2 to 3 s each on 4 vCPUs (AMD EPYC), summing to 1.8 min.", "Its runs, timed or not, include those on the perfect crystal, and any on an element, but not those behind its hull of competing phases."]}}